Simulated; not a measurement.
{"formula": "Sc4CS", "space_group": "Imma", "property": "optical response and colour of a metal", "method": {"name": "r²SCAN", "program": "dft", "known_error": "In our tests on 21 metals, its reflectance near 633 nm missed the measured one by 4 percentage points in the median, but by 19 to 28 in copper, TiN and AuAl₂, and in an earlier test by 38 in VN."}, "notes": ["The spectrum is that of independent particles, without local fields or spin–orbit coupling. The free electrons' damping isn't calculated, but taken as 0.1 eV. The transitions between bands are smeared by 0.1 eV, and their lifetimes, which would smooth peaks and dips, are left out.", "A reflectance is a flat surface's at normal incidence, and the colour is that of its mirror reflection in daylight. They and ε are means over polarisations. The film is free-standing and has that mean ε, and the sunlight is AM1.5G. The sphere is far smaller than the wavelength, and a value for a range is a mean over photon energy.", "The lowest plasmon is taken as the first energy at which ε₁ rises through zero with an ε₂ under 2, or under 5 if that zero is sharp. The strongest peak of energy loss can lie far higher. Over 8 eV ε₁ often grazes zero, so the plasmon can be many eV wide, and another zero could have counted. Its energy hasn't been tested against measurement."], "values": {"unscreened_plasma_energy_of_free_electrons_eV": 2.44, "least_unscreened_plasma_energy_over_polarisations_eV": 2.12, "polarisation_of_plasmon_and_onset": "along a", "lowest_plasmon_eV": 14.06, "interband_onset_eV": null, "reflectance_percent": {"450 nm": 32, "550 nm": 39, "633 nm": 41, "650 nm": 41}, "permittivity_at_633_nm": {"ε1": 1.2, "ε2": 10}, "interband_ε2": {"0.5 eV": 31, "0.75 eV": 30, "1 eV": 19, "1.25 eV": 18, "1.5 eV": 17, "2 eV": 10, "3 eV": 7.9, "5 eV": 6.5}, "colour_CIELAB": {"L*": 69, "a*": 0, "b*": 8, "C*": 8}, "sunlight_absorbed_by_an_opaque_piece_percent": 54, "daylight_through_a_10_nm_film_percent": 43, "width_of_hyperbolic_range_eV": 0.0, "absorption_of_a_small_sphere_in_water_um2_per_um3": {"400 to 700 nm": 22, "700 to 1350 nm": 8.2}, "mean_interband_ε2_from_800_to_2500_nm": 22}, "structure": {"cell": {"a": 6.838, "b": 6.996, "c": 9.73}, "sites": [["Sc", "8h", 0, 0.029, 0.2586], ["Sc", "8i", 0.2382, 0.25, 0.4836], ["C", "4c", 0.25, 0.25, 0.25], ["S", "4a", 0, 0, 0]], "relaxed_in": "r²SCAN", "starting_structure": "a calculated one from the Alexandria database"}, "ground_state": {"method": "r²SCAN", "program": "dft", "energy_above_hull_meV_per_atom": 51, "magnetic_order": "none"}, "notes_on_the_results": {"notes": ["The free electrons' plasma energy is 2.44 eV (2.8 along a, 2.4 along b and 2.1 along c). The plasmon is given for light polarised along a, where the crystal conducts best. That polarisation's ε₁ first rises through zero at 1.16 eV, but with an ε₂ of 13 that is too damped to count as a plasmon. The lowest zero that is sharp, or has little loss, is the plasmon at 14.06 eV.", "Up to 8 eV, the mean ε₂ of the transitions between bands has a local peak of 7.6 at 5.4 eV. For light polarised along a, the ε₂ of the transitions between bands is already over 1 at 0.3 eV, the lowest energy that is looked at, so no onset is given. A clear window, in which it stays under 1 just above the plasmon, is looked for only where the plasmon lies under 5 eV.", "At 633 nm, depending on the polarisation, it reflects 44% along a, 38% along b and 40% along c, a contrast of 6 points.", "Between 0.5 and 5 eV, a small sphere of it in water absorbs with its most prominent peak at 4.14 eV, where its cross-section for each volume is 45 μm² per μm³ and ε is 0.67 + 6.2i for the polarisation that absorbs most. The sphere's plasmon needs ε₁ near −3.5 and a small ε₂.", "From 0.38 eV to 1.16 eV, ε₁ is negative for one polarisation and positive for another, and that is the widest of several such stretches. But to count as hyperbolic it has to be larger in size than ε₂ in both, and no such range is 0.05 eV wide. Within that stretch it comes nearest at 0.49 eV, where ε is −5.4 + 47i along a, −15 + 32i along b and 14 + 29i along c."]}, "run_times": {"this_property": ["r²SCAN single point with independent-particle optics (12 atoms, 300 k-points, 150-point k-mesh for the optics, 163 bands, k·p interpolation between the k-points): 94 s on 4 vCPUs (AMD EPYC)."]}}